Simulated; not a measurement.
{"formula": "YbRu2Si2", "space_group": "I4/mmm", "property": "optical response and colour of a metal", "method": {"name": "r²SCAN", "program": "dft", "known_error": "In our tests on 21 metals, its reflectance near 633 nm missed the measured one by 4 percentage points in the median, but by 19 to 28 in copper, TiN and AuAl₂, and in an earlier test by 38 in VN."}, "notes": ["The spectrum is that of independent particles, without local fields or spin–orbit coupling. The free electrons' damping isn't calculated, but taken as 0.1 eV. The transitions between bands are smeared by 0.1 eV, and their lifetimes, which would smooth peaks and dips, are left out.", "A reflectance is a flat surface's at normal incidence, and the colour is that of its mirror reflection in daylight. They and ε are means over polarisations. The film is free-standing and has that mean ε, and the sunlight is AM1.5G. The sphere is far smaller than the wavelength, and a value for a range is a mean over photon energy.", "These are the figures of the magnetic order that is given, and can change much with that order. The plasma energy and colour can be far off if the moments are false. Correlation, which makes the electrons of a narrow f band heavier, is left out, so the real plasma energies are probably lower. r²SCAN misplaces the f levels of Yb, so the transitions from or to them are unreliable.", "The lowest plasmon is taken as the first energy at which ε₁ rises through zero with an ε₂ under 2, or under 5 if that zero is sharp. The strongest peak of energy loss can lie far higher. Over 8 eV ε₁ often grazes zero, so the plasmon can be many eV wide, and another zero could have counted. Its energy hasn't been tested against measurement.", "The remaining notes are on the crystal's structure and ground state.", "r²SCAN binds trivalent Yb too weakly, by about 0.6 eV for each Yb atom beyond its usual error, and divalent YbCl₂ by 0.4, in our tests against measurement. It also puts Yb's filled 4f levels too high, which narrows the gap of a compound of divalent Yb or closes it."], "caution": "The crystal's structure or ground state is in some doubt; see the notes after the results.", "structure": {"cell": {"a": 4.167, "c": 9.524}, "sites": [["Yb", "2a", 0, 0, 0], ["Ru", "4d", 0, 0.5, 0.25], ["Si", "4e", 0, 0, 0.3664]], "relaxed_in": "r²SCAN", "starting_structure": "a calculated one from the Materials Project"}, "values": {"unscreened_plasma_energy_of_free_electrons_eV": 3.02, "least_unscreened_plasma_energy_over_polarisations_eV": 2.95, "polarisation_of_plasmon_and_onset": "none, as they are those of the mean ε", "lowest_plasmon_eV": 20.56, "interband_onset_eV": null, "reflectance_percent": {"450 nm": 41, "550 nm": 48, "633 nm": 47, "650 nm": 48}, "permittivity_at_633_nm": {"ε1": 1.7, "ε2": 15}, "interband_ε2": {"0.5 eV": 66, "0.75 eV": 42, "1 eV": 27, "1.25 eV": 19, "1.5 eV": 14, "2 eV": 14, "3 eV": 9.8, "5 eV": 7.8}, "colour_CIELAB": {"L*": 74, "a*": -3, "b*": 6, "C*": 7}, "sunlight_absorbed_by_an_opaque_piece_percent": 47, "daylight_through_a_10_nm_film_percent": 31, "width_of_hyperbolic_range_eV": 0.0, "absorption_of_a_small_sphere_in_water_um2_per_um3": {"400 to 700 nm": 19, "700 to 1350 nm": 7.6}, "mean_interband_ε2_from_800_to_2500_nm": 31}, "ground_state": {"method": "r²SCAN", "program": "dft", "energy_above_hull_meV_per_atom": 0, "magnetic_order": "antiferromagnetic"}, "notes_on_the_results": {"notes": ["The mean ε₁ first rises through zero at 1.49 eV, but with an ε₂ of 14 that is too damped to count as a plasmon. The lowest zero that is sharp, or has little loss, is the plasmon at 20.56 eV.", "The mean ε₂ of the transitions between bands is already over 1 at 0.3 eV, the lowest energy that is looked at, so no onset is given. A clear window, in which it stays under 1 just above the plasmon, is looked for only where the plasmon lies under 5 eV.", "At 633 nm, by axis, ε is 3.5 + 15i across c and −2.1 + 13i along c. Depending on the polarisation, it reflects 46% across c and 50% along c, a contrast of 4 points.", "Between 0.5 and 5 eV, a small sphere of it in water absorbs with its most prominent peak at 4.63 eV, where its cross-section for each volume is 47 μm² per μm³ and ε is 0.41 + 6.3i for the polarisation that absorbs most. The sphere's plasmon needs ε₁ near −3.5 and a small ε₂.", "From 1.45 eV to 2.66 eV, ε₁ is negative for one polarisation and positive for another, and that is the widest of several such stretches. But to count as hyperbolic it has to be larger in size than ε₂ in both, and no such range is 0.05 eV wide. Within that stretch it comes nearest at 2.26 eV, where ε is 3.5 + 15i across c and −2.9 + 12i along c.", "The remaining notes are on the crystal's structure and ground state.", "DFT often gives a metal weak moments that the real one lacks, so this one's may not be real.", "Spin–orbit coupling takes the ground state's density of states at the Fermi level from 1.16 to 1.77 per eV per atom. So large a change may come from a sharp peak, and is then unreliable.", "Spin–orbit coupling takes the ground state's largest spin moment from 0.36 to 0.24 μB."]}, "run_times": {"this_property": ["r²SCAN single point with independent-particle optics, with its SCF unconverged (10 atoms, 576 k-points, 80 empty bands, spin-polarised): 3.7 min on 16 vCPUs (AMD EPYC).", "r²SCAN single point with independent-particle optics (10 atoms, 576 k-points, 80 empty bands, spin-polarised): 62 min on 32 vCPUs (AMD EPYC).", "Together these used 34 vCPU-hours."]}}